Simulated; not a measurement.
{"formula": "CaMnSnBr6", "space_group": "P-31c", "property": "Mössbauer parameters", "of": {"nucleus": "119Sn"}, "method": {"name": "r²SCAN+rVV10", "program": "dft", "known_error": "In our tests its isomer shifts missed 27 measured ones by 0.12 mm/s on average, and its splittings were typically a quarter off, and too large for tin(II)."}, "notes": ["The parameters are for atoms at rest. Velocities are for the γ ray of 23.87 keV. They are calculated without the U, on the structure and in the magnetic order that r²SCAN+U+rVV10 gave. The splitting has the sign of eQVzz, for the excited level's tabulated quadrupole moment Q of −132 mb (Stone, IAEA, INDC(NDS)-0833, 2021).", "The hyperfine field rests on the calculated magnetic order, leaves out its orbital and dipolar parts, and isn't given as a value. At Sb in Pd₂MnSb it was 15% too large (Phys. Rev. C 13, OSTI 7362589).", "The isomer shift is against CaSnO₃ or SnO₂, from the density at the nucleus by a straight line that is fitted to the measured shifts of 27 sites. How well it ranks similar crystals hasn't been tested.", "Spin–orbit coupling is left out, which can move the gradients at and beside Sn. In our tests it moved some heavy elements' by next to nothing, and Bi's in Bi₂Se₃ by over half.", "The gradients are those of the magnetic state, whose order, uneven filling of the orbitals or slight distortion can give a site a gradient or an asymmetry that the structure's symmetry forbids.", "The remaining notes are on the crystal's structure and ground state.", "In our tests on five chlorides and bromides, the gap in r²SCAN with a U was up to 1.5 eV too narrow.", "With spin–orbit coupling a gap in r²SCAN+U+rVV10 is usually too narrow, so it needn't be nearer the real one than the gap without.", "r²SCAN+U+rVV10 can choose the wrong magnetic order, or give one to a crystal that really has none."], "structure": {"cell": {"a": 7.085, "c": 12.779}, "sites": [["Ca", "2c", "1/3", "2/3", 0.25], ["Mn", "2d", "2/3", "1/3", 0.25], ["Sn", "2b", 0, 0, 0], ["Br", "12i", 0.0195, 0.3609, 0.6277]], "relaxed_in": "r²SCAN+U+rVV10 (U = 1.7 eV on Mn)", "starting_structure": "a calculated one from the Alexandria database"}, "values": {"sites": {"Sn": {"isomer_shift_mm_per_s": 4.23, "quadrupole_splitting_mm_per_s": -0.02, "Vzz_1e21_V_per_m2": 0.23, "asymmetry": 0, "Vzz_axis": "along c", "contact_hyperfine_field_T": null}}}, "ground_state": {"method": "r²SCAN+U+rVV10", "program": "dft", "energy_above_hull_meV_per_atom": 37, "magnetic_order": "antiferromagnetic"}, "notes_on_the_results": {"notes": ["At Sn the calculation gives a contact hyperfine field of zero.", "By Löwdin's projections, Sn's valence shell holds 1.96 s and 1.38 p electrons, of which the p orbital along the axis of Vzz holds 0.46 electrons, and the two across it 0.46 each on average. These counts move charge from anions to cations, so they compare only between sites with like neighbours, and to about 0.03 electron. In our tests an imbalance of under 0.2 electron followed the gradient poorly. In a few test crystals an s electron was worth about +3.6 mm/s of shift, and a p electron −0.4."]}, "run_times": {"this_property": ["r²SCAN+rVV10 single point (18 atoms, 32 k-points, spin-polarised): 45 s on 4 vCPUs (Intel Xeon).", "r²SCAN+rVV10 single point (18 atoms, 75 k-points, spin-polarised): 19 s on 16 vCPUs (Intel Xeon).", "r²SCAN+rVV10 single point with electric field gradients (18 atoms, 75 k-points, spin-polarised): 42 s on 16 vCPUs (Intel Xeon).", "r²SCAN+rVV10 single point (18 atoms, 75 k-points, spin-polarised): 50 s on 16 vCPUs (Intel Xeon).", "Together these used 33 vCPU-minutes."]}}